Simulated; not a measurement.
{"series": "A molecule breaks one of a surface atom's bonds (the etchant: H₂O; the proton's relay: none; the surface: Ge(100)-(2×1), with one SH and one H on each dimer, and every SH on the same side of the row; the site: 2; the atom's end groups: (SH); the atom's bonds to the solid: 3; the kind of bond: one to the solid)", "what_changes": "the bond", "about": "These values are gathered from the members' own records, and the series may have further members that aren't given here. A pair of members is compared in the methods that have both. The methods disagree on it if two put it in opposite orders, each by more than any stated margin, and it's otherwise too close to tell if one is within that margin. Signs are counted likewise. A percentage is null where the mean size is within the margin. Agreement between methods doesn't show that they're right.", "quantities": [{"quantity": "the barrier from the lowest earlier minimum on the surface to the saddle, in eV", "methods_and_checks": ["Plane-wave PAW DFT on slabs in the DFT code, with no zero-point terms. A learned potential proposed the structures, r²SCAN+rVV10 converged them, and any other method is a single point on those. Where 17 saddles from the same search were set against experiments, mostly for small molecules on silicon and metals, r²SCAN+rVV10's energy from the gas was off by 0.38 eV on average (70% of their mean size), and too low in 16. Against seven measured activation energies of eliminations from silanes, halodisilanes and germanes in the gas, r²SCAN+rVV10 with zero-point terms was off by 0.18 eV on average (8%), and missed our mark on the changes between like reactions (0.28 eV off, or about 100% of their mean size). On those molecules ωB97M-V (7%) and CCSD(T) (5%) met our marks. The highest step of one atom's removal didn't predict the measured activation energies of eight whole etches of Si and SiO₂, and missed our mark. Three of those, all by halogens or their atoms, had a stage for which no path to a stable product was found, and the other five were off by 0.8 eV on average (about 80%). RPBE has no dispersion term, so can put a state that dispersion binds, as it does a large adsorbed molecule, far too high. The methods' agreement is therefore also counted without it."], "members": [{"member": "to *Ge (a back bond)", "r²SCAN+rVV10": 1.76, "HSE06-D3(BJ)": 1.91, "rev-vdW-DF2": 1.66, "RPBE": 1.77, "ωB97M-V": 1.94}, {"member": "to *GeH (a dimer bond)", "r²SCAN+rVV10": 1.36, "HSE06-D3(BJ)": 1.37, "rev-vdW-DF2": 1.18, "RPBE": 1.4, "ωB97M-V": 1.46}], "agreement": {"margin": 0.03, "all methods but RPBE": {"on_each_member's_sign": {"agree": 2, "disagree": 0}, "on_each_pair's_order": {"agree": 1, "disagree": 0}}, "all methods": {"on_each_member's_sign": {"agree": 2, "disagree": 0}, "on_each_pair's_order": {"agree": 1, "disagree": 0}}, "HSE06-D3(BJ) against r²SCAN+rVV10": {"on_each_member's_sign": {"agree": 2, "disagree": 0}, "on_each_pair's_order": {"agree": 1, "disagree": 0}, "mean_difference": 0.08, "mean_absolute_difference_as_percent_of_the_mean_size": 5.1, "mean_absolute_difference_in_changes_between_members_as_percent_of_their_mean_size": 35.0}, "rev-vdW-DF2 against r²SCAN+rVV10": {"on_each_member's_sign": {"agree": 2, "disagree": 0}, "on_each_pair's_order": {"agree": 1, "disagree": 0}, "mean_difference": -0.14, "mean_absolute_difference_as_percent_of_the_mean_size": 9.0, "mean_absolute_difference_in_changes_between_members_as_percent_of_their_mean_size": 20.0}, "ωB97M-V against r²SCAN+rVV10": {"on_each_member's_sign": {"agree": 2, "disagree": 0}, "on_each_pair's_order": {"agree": 1, "disagree": 0}, "mean_difference": 0.14, "mean_absolute_difference_as_percent_of_the_mean_size": 9.0, "mean_absolute_difference_in_changes_between_members_as_percent_of_their_mean_size": 20.0}, "RPBE against r²SCAN+rVV10": {"on_each_member's_sign": {"agree": 2, "disagree": 0}, "on_each_pair's_order": {"agree": 1, "disagree": 0}, "mean_difference": 0.025, "mean_absolute_difference_as_percent_of_the_mean_size": 1.6, "mean_absolute_difference_in_changes_between_members_as_percent_of_their_mean_size": 7.5}}}, {"quantity": "the largest rise on the whole way from the reactants to the products, any desorption included, in eV", "methods_and_checks": ["Plane-wave PAW DFT on slabs in the DFT code, with no zero-point terms. A learned potential proposed the structures, r²SCAN+rVV10 converged them, and any other method is a single point on those. Where 17 saddles from the same search were set against experiments, mostly for small molecules on silicon and metals, r²SCAN+rVV10's energy from the gas was off by 0.38 eV on average (70% of their mean size), and too low in 16. Against seven measured activation energies of eliminations from silanes, halodisilanes and germanes in the gas, r²SCAN+rVV10 with zero-point terms was off by 0.18 eV on average (8%), and missed our mark on the changes between like reactions (0.28 eV off, or about 100% of their mean size). On those molecules ωB97M-V (7%) and CCSD(T) (5%) met our marks. The highest step of one atom's removal didn't predict the measured activation energies of eight whole etches of Si and SiO₂, and missed our mark. Three of those, all by halogens or their atoms, had a stage for which no path to a stable product was found, and the other five were off by 0.8 eV on average (about 80%). RPBE has no dispersion term, so can put a state that dispersion binds, as it does a large adsorbed molecule, far too high. The methods' agreement is therefore also counted without it."], "members": [{"member": "to *Ge (a back bond)", "r²SCAN+rVV10": 1.76, "HSE06-D3(BJ)": 1.91, "rev-vdW-DF2": 1.66, "RPBE": 1.77, "ωB97M-V": 1.94}, {"member": "to *GeH (a dimer bond)", "r²SCAN+rVV10": 1.36, "HSE06-D3(BJ)": 1.37, "rev-vdW-DF2": 1.18, "RPBE": 1.4, "ωB97M-V": 1.46}], "agreement": {"margin": 0.03, "all methods but RPBE": {"on_each_member's_sign": {"agree": 2, "disagree": 0}, "on_each_pair's_order": {"agree": 1, "disagree": 0}}, "all methods": {"on_each_member's_sign": {"agree": 2, "disagree": 0}, "on_each_pair's_order": {"agree": 1, "disagree": 0}}, "HSE06-D3(BJ) against r²SCAN+rVV10": {"on_each_member's_sign": {"agree": 2, "disagree": 0}, "on_each_pair's_order": {"agree": 1, "disagree": 0}, "mean_difference": 0.08, "mean_absolute_difference_as_percent_of_the_mean_size": 5.1, "mean_absolute_difference_in_changes_between_members_as_percent_of_their_mean_size": 35.0}, "rev-vdW-DF2 against r²SCAN+rVV10": {"on_each_member's_sign": {"agree": 2, "disagree": 0}, "on_each_pair's_order": {"agree": 1, "disagree": 0}, "mean_difference": -0.14, "mean_absolute_difference_as_percent_of_the_mean_size": 9.0, "mean_absolute_difference_in_changes_between_members_as_percent_of_their_mean_size": 20.0}, "ωB97M-V against r²SCAN+rVV10": {"on_each_member's_sign": {"agree": 2, "disagree": 0}, "on_each_pair's_order": {"agree": 1, "disagree": 0}, "mean_difference": 0.14, "mean_absolute_difference_as_percent_of_the_mean_size": 9.0, "mean_absolute_difference_in_changes_between_members_as_percent_of_their_mean_size": 20.0}, "RPBE against r²SCAN+rVV10": {"on_each_member's_sign": {"agree": 2, "disagree": 0}, "on_each_pair's_order": {"agree": 1, "disagree": 0}, "mean_difference": 0.025, "mean_absolute_difference_as_percent_of_the_mean_size": 1.6, "mean_absolute_difference_in_changes_between_members_as_percent_of_their_mean_size": 7.5}}}, {"quantity": "the saddle's energy from the gas, in eV", "methods_and_checks": ["Plane-wave PAW DFT on slabs in the DFT code, with no zero-point terms. A learned potential proposed the structures, r²SCAN+rVV10 converged them, and any other method is a single point on those. Where 17 saddles from the same search were set against experiments, mostly for small molecules on silicon and metals, r²SCAN+rVV10's energy from the gas was off by 0.38 eV on average (70% of their mean size), and too low in 16. Against seven measured activation energies of eliminations from silanes, halodisilanes and germanes in the gas, r²SCAN+rVV10 with zero-point terms was off by 0.18 eV on average (8%), and missed our mark on the changes between like reactions (0.28 eV off, or about 100% of their mean size). On those molecules ωB97M-V (7%) and CCSD(T) (5%) met our marks. The highest step of one atom's removal didn't predict the measured activation energies of eight whole etches of Si and SiO₂, and missed our mark. Three of those, all by halogens or their atoms, had a stage for which no path to a stable product was found, and the other five were off by 0.8 eV on average (about 80%). RPBE has no dispersion term, so can put a state that dispersion binds, as it does a large adsorbed molecule, far too high. The methods' agreement is therefore also counted without it."], "members": [{"member": "to *Ge (a back bond)", "r²SCAN+rVV10": 1.29, "HSE06-D3(BJ)": 1.49, "rev-vdW-DF2": 1.26, "RPBE": 1.79, "ωB97M-V": 1.5}, {"member": "to *GeH (a dimer bond)", "r²SCAN+rVV10": 0.89, "HSE06-D3(BJ)": 0.95, "rev-vdW-DF2": 0.79, "RPBE": 1.41, "ωB97M-V": 1.02}], "agreement": {"margin": 0.03, "all methods but RPBE": {"on_each_member's_sign": {"agree": 2, "disagree": 0}, "on_each_pair's_order": {"agree": 1, "disagree": 0}}, "all methods": {"on_each_member's_sign": {"agree": 2, "disagree": 0}, "on_each_pair's_order": {"agree": 1, "disagree": 0}}, "HSE06-D3(BJ) against r²SCAN+rVV10": {"on_each_member's_sign": {"agree": 2, "disagree": 0}, "on_each_pair's_order": {"agree": 1, "disagree": 0}, "mean_difference": 0.13, "mean_absolute_difference_as_percent_of_the_mean_size": 11.9, "mean_absolute_difference_in_changes_between_members_as_percent_of_their_mean_size": 35.0}, "rev-vdW-DF2 against r²SCAN+rVV10": {"on_each_member's_sign": {"agree": 2, "disagree": 0}, "on_each_pair's_order": {"agree": 1, "disagree": 0}, "mean_difference": -0.065, "mean_absolute_difference_as_percent_of_the_mean_size": 6.0, "mean_absolute_difference_in_changes_between_members_as_percent_of_their_mean_size": 17.5}, "ωB97M-V against r²SCAN+rVV10": {"on_each_member's_sign": {"agree": 2, "disagree": 0}, "on_each_pair's_order": {"agree": 1, "disagree": 0}, "mean_difference": 0.17, "mean_absolute_difference_as_percent_of_the_mean_size": 15.6, "mean_absolute_difference_in_changes_between_members_as_percent_of_their_mean_size": 20.0}, "RPBE against r²SCAN+rVV10": {"on_each_member's_sign": {"agree": 2, "disagree": 0}, "on_each_pair's_order": {"agree": 1, "disagree": 0}, "mean_difference": 0.51, "mean_absolute_difference_as_percent_of_the_mean_size": 46.8, "mean_absolute_difference_in_changes_between_members_as_percent_of_their_mean_size": 5.0}}}, {"quantity": "the adsorption energy, in eV", "methods_and_checks": ["Plane-wave PAW DFT on slabs in the DFT code, with no zero-point terms. A learned potential proposed the structures, r²SCAN+rVV10 converged them, and any other method is a single point on those. Where 17 saddles from the same search were set against experiments, mostly for small molecules on silicon and metals, r²SCAN+rVV10's energy from the gas was off by 0.38 eV on average (70% of their mean size), and too low in 16. Against seven measured activation energies of eliminations from silanes, halodisilanes and germanes in the gas, r²SCAN+rVV10 with zero-point terms was off by 0.18 eV on average (8%), and missed our mark on the changes between like reactions (0.28 eV off, or about 100% of their mean size). On those molecules ωB97M-V (7%) and CCSD(T) (5%) met our marks. The highest step of one atom's removal didn't predict the measured activation energies of eight whole etches of Si and SiO₂, and missed our mark. Three of those, all by halogens or their atoms, had a stage for which no path to a stable product was found, and the other five were off by 0.8 eV on average (about 80%). RPBE has no dispersion term, so can put a state that dispersion binds, as it does a large adsorbed molecule, far too high. The methods' agreement is therefore also counted without it."], "members": [{"member": "to *Ge (a back bond)", "r²SCAN+rVV10": -0.47, "HSE06-D3(BJ)": -0.42, "rev-vdW-DF2": -0.4, "RPBE": 0.02, "ωB97M-V": -0.43}, {"member": "to *GeH (a dimer bond)", "r²SCAN+rVV10": -0.47, "HSE06-D3(BJ)": -0.42, "rev-vdW-DF2": -0.4, "RPBE": 0.02, "ωB97M-V": -0.43}], "agreement": {"margin": 0.03, "all methods but RPBE": {"on_each_member's_sign": {"agree": 2, "disagree": 0}, "on_each_pair's_order": {"agree": 0, "disagree": 0, "too_close_to_tell": 1}}, "all methods": {"on_each_member's_sign": {"agree": 0, "disagree": 0, "too_close_to_tell": 2}, "on_each_pair's_order": {"agree": 0, "disagree": 0, "too_close_to_tell": 1}}, "HSE06-D3(BJ) against r²SCAN+rVV10": {"on_each_member's_sign": {"agree": 2, "disagree": 0}, "on_each_pair's_order": {"agree": 0, "disagree": 0, "too_close_to_tell": 1}, "mean_difference": 0.05, "mean_absolute_difference_as_percent_of_the_mean_size": 10.6, "mean_absolute_difference_in_changes_between_members_as_percent_of_their_mean_size": null}, "rev-vdW-DF2 against r²SCAN+rVV10": {"on_each_member's_sign": {"agree": 2, "disagree": 0}, "on_each_pair's_order": {"agree": 0, "disagree": 0, "too_close_to_tell": 1}, "mean_difference": 0.07, "mean_absolute_difference_as_percent_of_the_mean_size": 14.9, "mean_absolute_difference_in_changes_between_members_as_percent_of_their_mean_size": null}, "ωB97M-V against r²SCAN+rVV10": {"on_each_member's_sign": {"agree": 2, "disagree": 0}, "on_each_pair's_order": {"agree": 0, "disagree": 0, "too_close_to_tell": 1}, "mean_difference": 0.04, "mean_absolute_difference_as_percent_of_the_mean_size": 8.5, "mean_absolute_difference_in_changes_between_members_as_percent_of_their_mean_size": null}, "RPBE against r²SCAN+rVV10": {"on_each_member's_sign": {"agree": 0, "disagree": 0, "too_close_to_tell": 2}, "on_each_pair's_order": {"agree": 0, "disagree": 0, "too_close_to_tell": 1}, "mean_difference": 0.49, "mean_absolute_difference_as_percent_of_the_mean_size": 104.3, "mean_absolute_difference_in_changes_between_members_as_percent_of_their_mean_size": null}}}, {"quantity": "the reaction energy, in eV"}]}